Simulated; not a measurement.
{"formula": "CsSBr2", "space_group": "C2", "property": "effective masses", "method": {"name": "r²SCAN+rVV10 without spin–orbit coupling or phonons, as the bare bands' conductivity masses, averaged over each edge's carriers at 300 K", "program": "The DFT code and BoltzTraP2 26.3.1"}, "notes": ["A carrier's mass is the harmonic mean over directions.", "The distance to the next band is the least at one k-point, among the states within 0.1 eV of the edge.", "A density-of-states mass gives the effective density of states at 300 K, and can lie under the conductivity mass where a band isn't parabolic.", "Coordinates of k are in the reciprocal axes of the conventional cell.", "The remaining notes are on the crystal's structure and ground state.", "The gap of a halide in r²SCAN+rVV10 is typically 25 to 35% too narrow, by our tests."], "caution": "Some of these results are doubtful; see the notes after them.", "values": {"electron_mass_mₑ": 9.0, "electron_masses_by_direction_mₑ": {"at 9° from [10−1]": 5.7, "along b": 10, "at 25° from [101]": 18}, "electron_density_of_states_mass_mₑ": 5.5, "effective_density_of_conduction_states_at_300_K_per_cm3": 3.3e+20, "conduction_bottom_at": "zone-boundary point k = (0, 0, 0.5)", "distance_to_the_next_conduction_band_eV": 0.34, "hole_mass_mₑ": 2.6, "hole_masses_by_direction_mₑ": {"at 5° from [10−1]": 1.2, "along b": 5.5, "at 23° from the normal to the bc plane": 6.2}, "hole_density_of_states_mass_mₑ": 3.0, "effective_density_of_valence_states_at_300_K_per_cm3": 1.3e+20, "valence_top_at": "zone-boundary point k = (0, 0, 0.5)", "distance_to_the_next_valence_band_eV": 0.21}, "structure": {"cell": {"a": 7.05, "b": 7.218, "c": 13.173, "beta": 91.2}, "sites": [["Cs", "4c", 0.2409, 0, 0.3517], ["S", "4c", 0.1302, 0.6514, 0.978], ["Br", "4c", 0.1681, 0.8492, 0.8416], ["Br", "4c", 0.2422, 0.5095, 0.3775]], "relaxed_in": "r²SCAN+rVV10", "starting_structure": "a calculated one from the Alexandria database"}, "ground_state": {"method": "r²SCAN+rVV10", "program": "dft", "energy_above_hull_meV_per_atom": 67, "magnetic_order": "none"}, "notes_on_the_results": {"notes": ["The remaining notes are on the crystal's structure and ground state.", "The crystal's relaxation began in space group P1 with 8 atoms in the primitive cell, and ended within 0.03 Å of the higher symmetry of space group C2."], "on_the_method": {"known_error": "We have no test on bands as narrow as its electrons', whose masses depend strongly on the functional, and whose real carriers often hop as small polarons, while in our tests the holes' masses of nine semiconductors were 13% off HSE06's."}}, "run_times": {"this_property": ["r²SCAN+rVV10 single point with band energies, 5 runs (8 atoms, 32 k-points): from 6 s (bands at 82 k-points) to 33 s (bands at 320 k-points) on 16 vCPUs, summing to 75 s.", "BoltzTraP2, band interpolation and Boltzmann transport (8 atoms, 8 bands, 588 irreducible k-points): 9 s on 4 vCPUs (Intel Xeon).", "Together these used 21 vCPU-minutes."]}}